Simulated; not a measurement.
{"formula": "Cs7Fe4S8", "space_group": "Cc", "property": "relaxed structure and formation energy", "method": {"name": "r²SCAN+rVV10", "program": "dft"}, "notes": ["The hull is built from a list of measured and predicted phases of these elements, in the same method. Most of those were relaxed by a learned potential and then loosely by DFT, which in a few left the potential's cell as it was.", "In our tests the cohesive energies of 22 transition metals missed by 0.4 eV per atom on average, and a compound carries its elements' errors in proportion.", "A label such as Cs1 counts that element's sites, in the structure's order.", "The formation energy is relative to bcc Cs, ferromagnetic bcc Fe and orthorhombic S₈.", "r²SCAN's large moments can open a gap in a chalcogenide or pnictide of Fe, Co or Ni that is really a metal, as FeSe is, though a real gap may also be over twice as wide.", "r²SCAN+rVV10 can choose the wrong magnetic order, or give one to a crystal that really has none.", "r²SCAN puts the magnetic metals Cr, Fe and Co too low in energy beside many of their compounds, so this crystal's energy above the hull may be too high."], "caution": "Some of these results are doubtful; see the notes after them.", "structure": {"cell": {"a": 18.727, "b": 8.528, "c": 16.646, "beta": 117.3}, "sites": [["Cs", "4a", 0, 0.2264, 0], ["Cs", "4a", 0.0097, 0.228, 0.2355], ["Cs", "4a", 0.0116, 0.2546, 0.4739], ["Cs", "4a", 0.2466, 0.243, 0.0972], ["Cs", "4a", 0.2548, 0.2454, 0.3483], ["Cs", "4a", 0.2719, 0.2445, 0.6268], ["Cs", "4a", 0.2778, 0.2617, 0.8783], ["Fe", "4a", 0.0654, 0.1562, 0.7078], ["Fe", "4a", 0.0734, 0.3873, 0.8312], ["Fe", "4a", 0.453, 0.1276, 0.151], ["Fe", "4a", 0.4537, 0.3443, 0.2613], ["S", "4a", 0.0902, 0.4226, 0.7041], ["S", "4a", 0.0913, 0.1248, 0.8587], ["S", "4a", 0.1435, 0.0033, 0.6706], ["S", "4a", 0.1523, 0.4628, 0.4417], ["S", "4a", 0.3729, 0.0253, 0.5351], ["S", "4a", 0.378, 0.4995, 0.3009], ["S", "4a", 0.4277, 0.395, 0.1104], ["S", "4a", 0.4382, 0.078, 0.2817]], "relaxed_in": "r²SCAN+rVV10", "before_relaxation": {"source": "a calculated one from the Materials Project", "space_group": "C2/c", "cell": {"a": 19.026, "b": 8.762, "c": 16.89, "beta": 118.03}, "sites": [["Cs", "4e", 0, 0.2327, 0.25], ["Cs", "8f", 0.0051, 0.2479, 0.4886], ["Cs", "8f", 0.2343, 0.2479, 0.1083], ["Cs", "8f", 0.2478, 0.2589, 0.3621], ["Fe", "8f", 0.0558, 0.1431, 0.7232], ["Fe", "8f", 0.0572, 0.39, 0.8351], ["S", "8f", 0.0809, 0.4075, 0.7087], ["S", "8f", 0.083, 0.1256, 0.8751], ["S", "8f", 0.1293, 0.0114, 0.1864], ["S", "8f", 0.1378, 0.4592, 0.4473]]}}, "values": {"formation_energy_eV_per_atom": -1.147, "energy_above_hull_meV_per_atom": 4, "cohesive_energy_eV_per_atom": 3.77, "band_gap_eV": 0.81, "gap_is_direct": false, "least_direct_gap_eV": 1.02, "density_g_per_cm3": 3.97, "volume_Å3_per_atom": 31.08, "magnetic_order": "ferrimagnetic", "kind_of_order_is_decided_in_this_method": false, "net_moment_μB_per_formula_unit": 7.0, "dimensions_of_bonding": 3, "is_polar": true, "nearest_neighbours_Å": {"Fe–S": 2.17, "Cs–S": 3.4}, "neighbours": {"Cs1": "8 S at 3.43 to 4.32 Å, 2 Fe at 3.71 and 3.90 Å and 4 Cs (1 at 3.84, 1 at 4.11 and 2 at 4.14 Å)", "Cs2": "8 S at 3.44 to 3.81 Å and 4 Fe at 3.52 to 3.65 Å", "Cs3": "8 S at 3.42 to 4.36 Å, 3 Fe (1 at 3.64, 1 at 3.72 and 1 at 4.34 Å) and 5 Cs at 3.92 to 4.46 Å", "Cs4 and Cs7": "7 S at 3.40 to 3.89 Å and 2 Fe at 3.68 to 3.79 Å", "Cs5": "6 S (4 at 3.43 to 3.51 and 2 at 4.06 to 4.31 Å) and 5 Cs at 4.09 to 4.35 Å [1 more S at 4.46 Å]", "Cs6": "7 S (4 at 3.41 to 3.49 and 3 at 4.07 to 4.42 Å) and 6 Cs at 3.97 to 4.50 Å [1 more S at 5.24 Å]", "Fe1, Fe3 and Fe4": "4 S at 2.24 to 2.37 Å and 3 Fe at 2.60 to 2.81 Å [FeS₄ tetrahedron, angles 100 to 114°]", "Fe2": "4 S at 2.17 to 2.30 Å and 3 Fe (1 at 2.80 and 2 at 2.81 Å) [FeS₄ tetrahedron, angles 104 to 116°]", "S1": "3 Fe (1 at 2.30, 1 at 2.32 and 1 at 2.34 Å) and 5 Cs at 3.48 to 4.25 Å", "S2": "3 Fe (1 at 2.28 and 2 at 2.35 Å) and 6 Cs (4 at 3.55 to 3.83 and 2 at 4.36 to 4.46 Å)", "S3, S5 and S6": "1 Fe at 2.24 to 2.25 Å and 7 Cs at 3.40 to 3.94 Å", "S4": "1 Fe at 2.17 Å and 6 Cs at 3.41 to 3.81 Å", "S7": "3 Fe (1 at 2.36 and 2 at 2.37 Å) and 6 Cs at 3.44 to 4.33 Å", "S8": "3 Fe (1 at 2.29, 1 at 2.33 and 1 at 2.36 Å) and 6 Cs at 3.50 to 4.31 Å"}, "lowest_mixture_of_other_formulas": [{"formula": "Cs3Fe2S4", "space_group": "Pnma", "share_of_atoms": 0.726, "formation_energy_eV_per_atom": -1.155, "structure_is_from": "the Materials Project"}, {"formula": "Cs9Fe2S7", "space_group": "P2_13", "share_of_atoms": 0.253, "formation_energy_eV_per_atom": -1.238, "structure_is_from": "the Materials Project"}, {"formula": "Fe", "share_of_atoms": 0.021}], "energy_above_that_mixture_meV_per_atom": 4}, "notes_on_the_results": {"notes": ["DFT reaches this structure both by itself and after a learned potential has taken the relaxation's first steps. No distortion of lower symmetry was looked for, except any that an order of spins or orbitals brings, so the crystal may be unstable against one.", "The crystal's relaxation began in space group C2/c with 38 atoms in the primitive cell, and didn't keep that symmetry.", "Through its 4 S, each Fe shares edges with 3 Fe. That count leaves out Cs.", "No other structure of this formula was found to lie lower.", "The magnetic order is undecided, since the lowest states are too close to rank with confidence.", "The band gap runs from the top of the valence bands at the zone-boundary point k = (1, 0, 0) in the minority spin to the bottom of the conduction bands at a point near k = (0, 0.6, 0) in the other. At their nearest, the two edges' k-points lie 0.29 Å⁻¹ apart. The least direct gap within one spin lies at Γ. Here k is in the reciprocal axes of the conventional cell."], "on_the_method": {"known_error": "On compounds with a large volume per atom in our tests, it missed measured formation enthalpies by 0.06 eV per atom and volumes by 1.7% on average. Its competing phases and elements may have used any of our builds. Put on one zero, their energies agreed within 0.13 meV per atom in nine of ten, but about one magnetic run in fifty ended in another state."}}, "run_times": {"relaxation_and_ground_state": ["The learned potential PET-OMat, first guess at the structure, which DFT may not use (38 atoms): 9 s on 4 vCPUs (AMD EPYC).", "r²SCAN+rVV10 single point, 68 runs: from 9 s (38 atoms, 24 k-points, light settings) to 2.5 min (38 atoms, 24 k-points, spin-polarised, light settings) on 16 vCPUs (AMD EPYC), summing to 75 min.", "r²SCAN+rVV10 relaxation, 12 runs: from 32 s (38 atoms, 50 k-points, 2 steps) to 7.0 min (38 atoms, 50 k-points, spin-polarised, 7 steps) on 16 vCPUs (AMD EPYC), summing to 25 min.", "r²SCAN+rVV10 single point, 7 runs (spin-polarised, light settings): from 2.2 min (38 atoms, 48 k-points) to 8.7 min (76 atoms, 24 k-points) on 16 vCPUs (AMD EPYC), summing to 36 min.", "r²SCAN+rVV10 single point with band energies, 2 runs (38 atoms, 50 k-points, spin-polarised): 2.7 min (bands at 44 k-points) and 3.4 min (bands at 66 k-points) on 16 vCPUs (AMD EPYC).", "Together these used 38 vCPU-hours."]}}